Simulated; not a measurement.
{"formula": "Ba4Pd2Zn", "space_group": "Cm", "property": "electric field gradients and quadrupole couplings", "method": {"name": "r²SCAN", "program": "our DFT code", "known_error": "In our tests on 74 crystals, 83 quadrupole couplings of various elements lay typically 10% from the measured ones, and within 25% four times in five, though small ones can be far off."}, "notes": ["The gradients are for atoms at rest. Vzz is the tensor's principal value of largest size. A coupling is the size of eQVzz/h, for the isotope's tabulated quadrupole moment Q (Stone, IAEA, INDC(NDS)-0833, 2021). A site's number counts its element's sites in the structure's order."], "caution": "Some of these results are doubtful; see the notes after them.", "values": {"sites": {"Ba1": {"Vzz_1e21_V_per_m2": -2.69, "asymmetry": 0.88, "isotope": "137Ba", "quadrupole_coupling_size_MHz": 15.4, "highest_NQR_line_MHz": 8.62}, "Ba2": {"Vzz_1e21_V_per_m2": -2.21, "asymmetry": 0.2, "isotope": "137Ba", "quadrupole_coupling_size_MHz": 12.6, "highest_NQR_line_MHz": 6.35}, "Ba3": {"Vzz_1e21_V_per_m2": -2.86, "asymmetry": 0.92, "isotope": "137Ba", "quadrupole_coupling_size_MHz": 16.3, "highest_NQR_line_MHz": 9.23}, "Ba4": {"Vzz_1e21_V_per_m2": -3.56, "asymmetry": 0.18, "isotope": "137Ba", "quadrupole_coupling_size_MHz": 20.3, "highest_NQR_line_MHz": 10.2}, "Ba5": {"Vzz_1e21_V_per_m2": 4.91, "asymmetry": 0.05, "isotope": "137Ba", "quadrupole_coupling_size_MHz": 28.0, "highest_NQR_line_MHz": 14.0}, "Ba6": {"Vzz_1e21_V_per_m2": 10.2, "asymmetry": 0.08, "isotope": "137Ba", "quadrupole_coupling_size_MHz": 58.3, "highest_NQR_line_MHz": 29.2}, "Pd1": {"Vzz_1e21_V_per_m2": -3.65, "asymmetry": 0.92, "isotope": "105Pd", "quadrupole_coupling_size_MHz": 58.2, "highest_NQR_line_MHz": 15.6}, "Pd2": {"Vzz_1e21_V_per_m2": 6.95, "asymmetry": 0.58, "isotope": "105Pd", "quadrupole_coupling_size_MHz": 111, "highest_NQR_line_MHz": 31.4}, "Pd3": {"Vzz_1e21_V_per_m2": 5.91, "asymmetry": 0.63, "isotope": "105Pd", "quadrupole_coupling_size_MHz": 94.2, "highest_NQR_line_MHz": 26.5}, "Zn1": {"Vzz_1e21_V_per_m2": -2.14, "asymmetry": 0.73, "Vzz_axis": "at 89° to its shortest bond (to Ba)", "isotope": "67Zn", "quadrupole_coupling_size_MHz": 6.32, "highest_NQR_line_MHz": 1.75}, "Zn2": {"Vzz_1e21_V_per_m2": 4.22, "asymmetry": 0.76, "Vzz_axis": "along c", "isotope": "67Zn", "quadrupole_coupling_size_MHz": 12.4, "highest_NQR_line_MHz": 3.42}}}, "structure": {"cell": {"a": 12.993, "b": 9.737, "c": 8.773, "beta": 108.69}, "sites": [["Ba", "2a", 0, 0, 0], ["Ba", "2a", 0.0071, 0, 0.5076], ["Ba", "2a", 0.484, 0, 0.9897], ["Ba", "2a", 0.4975, 0, 0.51], ["Ba", "4b", 0.2222, 0.2364, 0.8627], ["Ba", "4b", 0.2424, 0.2377, 0.369], ["Pd", "2a", 0.2735, 0, 0.1363], ["Pd", "2a", 0.2907, 0, 0.6448], ["Pd", "4b", 0.4241, 0.2684, 0.7122], ["Zn", "2a", 0.7816, 0, 0.1412], ["Zn", "2a", 0.8049, 0, 0.6554]], "relaxed_in": "r²SCAN", "starting_structure": "a calculated one from the Alexandria database"}, "ground_state": {"method": "r²SCAN", "program": "our DFT code", "energy_above_hull_meV_per_atom": 65, "magnetic_order": "none"}, "notes_on_the_results": {"notes": ["The gradient at Pd1, Pd2 and Pd3 is what is left of large parts that cancel. In our repeats of gradients over 0.3 × 10²¹ V/m² that passed our other checks, our DFT code's and VASP's sizes differed by over a quarter at 3 of 36 sites of Pd and 12 of 55 of Pt.", "At Ba1, Ba2, Ba3, Ba4, Ba5, Ba6, Pd1, Pd2 and Pd3, a coarser mesh of k-points may change the gradient by up to a quarter, or by 0.04 × 10²¹ V/m² where it is small.", "Where the asymmetry is near 1, Vzz's sign and axis say little."]}, "run_times": {"this_property": ["Our DFT code, r²SCAN single point with electric field gradients, 2 runs (14 atoms): 57 s (180 k-points) and 1.9 min (384 k-points) on 16 vCPUs (Intel Xeon)."]}}